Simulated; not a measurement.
{"formula": "VAl3", "space_group": "I4/mmm", "property": "a calculation that gave no result", "of": {"calculation": "a core-hole calculation", "settings": {"element": "V", "functional": "hse06"}}, "method": {"name": "a core-hole calculation in HSE06, for the crystal as relaxed in r²SCAN", "program": "dft"}, "caution": "The crystal's structure or ground state is in some doubt; see the notes after the results.", "structure": {"cell": {"a": 3.744, "c": 8.24}, "sites": [["V", "2a", 0, 0, 0], ["Al", "2b", 0, 0, 0.5], ["Al", "4d", 0, 0.5, 0.25]], "relaxed_in": "r²SCAN", "starting_structure": "a calculated one from the Materials Project"}, "ground_state": {"method": "r²SCAN", "program": "dft", "energy_above_hull_meV_per_atom": 0, "magnetic_order": "none"}, "notes_on_the_results": {"notes": ["The DFT code gave no binding energy, since with the hole the supercell's moments or occupations changed by more than it allows for a hole.", "The remaining notes are on the crystal's structure and ground state.", "The ground state's bands, in r²SCAN, touch or overlap only slightly, and that functional can close a real gap."]}, "run_times": {"this_calculation": ["HSE06 single point (4 atoms, 432 k-points): 23 s on 16 vCPUs (AMD EPYC).", "HSE06 ΔSCF core-level binding energy from a ground state and a spin-polarised core-hole run, with its final state rejected (36 atoms, 45 k-points): 11 min on 16 vCPUs (AMD EPYC).", "Together these used 3.2 vCPU-hours."]}}